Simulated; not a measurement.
{"formula": "MoRhIr4", "space_group": "Cmmm", "property": "orbital make-up of the electronic states", "method": {"name": "r²SCAN, with Löwdin's projections of the states", "program": "our DFT code", "known_error": "In our tests on 61 crystals, our DFT code and VASP agreed within 0.05 eV on a centre and 1 point on a share nine times in ten, but another choice of orbitals often changes a share by 10 to 60% of itself, and typically moves a centre by 0.1 eV, or by 0.3 for an early metal's d and 0.7 for a metal's p."}, "notes": ["Our DFT code projects the states on free atoms' orbitals, made orthogonal by Löwdin's method, and our own script averages over energy, so counts and shares are approximate.", "A shell's centre is the mean energy of the middle 80% of its filled states, over all its element's atoms, and its marks are the means around their 10% and 90% points. Its count includes its share of the bonds, so a formally empty shell has one too.", "Energies are from the Fermi level, and states are counted down to −12 eV, or −17 for Mo 4d. A shell may have gaps between its marks, so its centre is a mean and needn't be a level. Weight in a distant band can pull a mark far out, and the centre too.", "Densities of states are of both spins, and are converged to about 5%, except beside narrow peaks and in dips. Those at the Fermi level are averaged over about 0.1 eV, so beside a steep edge they take in its tail.", "The rest of the states lies in shells that aren't named, such as most elements' outer s, or in no orbital, as between the atoms. Most metals' empty p shells aren't projected on, so their neighbours' counts and shares take in part of that weight.", "These states are calculated without spin–orbit coupling, which would split Ir 5d."], "structure": {"cell": {"a": 3.849, "b": 11.508, "c": 3.869}, "sites": [["Mo", "2a", 0, 0, 0], ["Rh", "2c", 0.5, 0, 0.5], ["Ir", "4i", 0, 0.3398, 0], ["Ir", "4j", 0, 0.1671, 0.5]], "relaxed_in": "r²SCAN", "starting_structure": "a calculated one from the Alexandria database"}, "values": {"filled_shells": {"Mo 4d": {"electrons_per_atom": 5.1, "centre_eV": -3.71, "lower_mark_eV": -6.5, "upper_mark_eV": -1.0}, "Rh 4d": {"electrons_per_atom": 8.1, "centre_eV": -3.62, "lower_mark_eV": -6.2, "upper_mark_eV": -1.2}, "Ir 5d": {"electrons_per_atom": 7.8, "centre_eV": -3.71, "lower_mark_eV": -6.5, "upper_mark_eV": -1.0}}, "states_at_the_fermi_level_per_eV_per_atom": 0.64, "mean_states_per_eV_per_atom_in_ranges_from_the_fermi_level": {"−1.5 to 0 eV": 0.87, "−0.3 to 0 eV": 0.65, "0 to 0.3 eV": 0.67, "0 to 1.5 eV": 0.94}, "shares_at_the_fermi_level_percent": {"Ir 5d": 65, "Mo 4d": 16, "Rh 4d": 13, "the rest": 6}, "states_at_the_fermi_level_per_eV_per_atom_of_its_element": {"Mo 4d": 0.61, "Rh 4d": 0.5, "Ir 5d": 0.62}}, "ground_state": {"method": "r²SCAN", "program": "our DFT code", "energy_above_hull_meV_per_atom": 41, "magnetic_order": "none"}, "notes_on_the_results": {"notes": ["Within 1.5 eV of the Fermi level the density of states, per eV and atom and averaged over about 0.1 eV, is highest (1.14) at +0.95 eV. Within 1.5 eV of the Fermi level it is lowest (0.63) at −0.15 eV."]}, "run_times": {"this_property": ["Our DFT code, r²SCAN single point with density of states (6 atoms, 900 k-points, 5,508-point k-mesh for the density of states): 25 s on 16 vCPUs (Intel Xeon)."]}}